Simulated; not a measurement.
{"formula": "USi2", "space_group": "I4_1/amd", "property": "relaxed structure and ground state", "method": {"name": "r²SCAN+rVV10", "program": "dft", "spin_orbit_shift_from": {"band gap": "r²SCAN+rVV10+SOC", "formation energy": "r²SCAN+rVV10+SOC"}, "in_general": "The crystal is relaxed with density functional theory in a plane-wave PAW code, using r²SCAN+rVV10, with spin. That is r²SCAN, a meta-GGA functional, with the nonlocal rVV10 term for dispersion forces. DFT starts from a learned potential's guess (PET-MAD or PET-OMat) where that lies near the starting structure, and from the starting structure too where the guess goes far. A few collinear magnetic orders are tried wherever a moment survives, and the relaxation keeps the starting symmetry unless such an order lowers it. All this is at 0 K, for perfectly ordered crystals, without zero-point energy, spin–orbit coupling or a Hubbard U.", "caveats": ["The moments on uranium are the spins alone, without the orbital moment, which opposes the spin and is usually as large or larger. The real moments on uranium, and their order, may be quite different, and in many such metals they vanish.", "DFT can miss strong correlation in the 5f bands of uranium, so the real states at the Fermi level may be quite different.", "In our tests, r²SCAN's volumes for metals with moments on uranium ran from 4% too small to 7% too large.", "Real samples usually lack some of their Si. This is the ideal structure, with none missing."]}, "notes": ["A partly filled 5f shell has several states in r²SCAN, and a calculation can end in one that is up to 0.1 eV per atom above the lowest, with another gap and another ranking of the magnetic orders. In our tests, r²SCAN's volumes for metals with moments on uranium ran from 4% too small to 7% too large.", "The moments on uranium are the spins alone, without the orbital moment, which opposes the spin and is usually as large or larger. The real moments on uranium, and their order, may be quite different, and in many such metals they vanish.", "Uranium has no stable isotope, so this crystal is radioactive."], "caution": "Some of these results are doubtful; see the notes after them.", "values": {"volume_Å3_per_atom": 18.53, "density_g_per_cm3": 8.79, "formation_energy_eV_per_atom": -0.398, "cohesive_energy_eV_per_atom": 5.61, "band_gap_eV": 0.0, "formation_energy_with_spin_orbit_eV_per_atom": -0.419, "band_gap_with_spin_orbit_eV": 0.0, "magnetic_order": "ferromagnetic", "net_spin_moment_μB_per_formula_unit": 2.4, "largest_atomic_spin_moment_μB": 2.11}, "structure": {"origin_choice": 2, "cell": {"a": 3.932, "c": 14.378}, "sites": [["U", "4a", 0, 0.75, 0.125], ["Si", "8e", 0, 0.25, 0.293]], "relaxed_in": "r²SCAN+rVV10", "starting_structure": "a calculated one from the Materials Project", "before_relaxation": {"left_out_as_compressed": true, "compared_with": "the relaxed cell, which is over 3% larger"}}, "notes_on_the_results": {"notes": ["Relaxed USi₂: space group I4_1/amd, 6 atoms in the primitive cell, 18.53 Å³ per atom, 8.79 g/cm³", "Neighbours: U has 12 Si (8 at 3.02 and 4 at 3.11 Å). Si has 3 Si (2 at 2.32 and 1 at 2.36 Å) and 6 U (4 at 3.02 and 2 at 3.11 Å). The shortest U–U distance is 3.93 Å.", "Formation energy: −0.398 eV per atom, from α-U (space group Cmcm) and Si (space group Fd-3m).", "Cohesive energy: 5.61 eV per atom, from free atoms. The elements' own are U 6.01, Si 4.82. U's measured enthalpy of sublimation is 5.5 eV (the OECD NEA's Chemical Thermodynamics). The method's error in an element's own can carry over to a compound's. The calculated values leave out spin–orbit coupling, which raises the cohesive energy of this crystal by 0.01 eV per atom, to 5.62. That estimate combines the change in its formation energy with those in the elements' own cohesive energies.", "Magnetism: undecided, since an order that lay near or below parallel spins in rougher runs has no final run on this structure. The results here are for the lowest that has one, which is ferromagnetic, with a net moment of 2.40 μB per formula unit (μ₀M = 0.504 T). The moments within atomic spheres, whose radii are about 0.4 of each atom's shortest bond and so grow with it, are U 2.11 μB.", "This is the lowest state found from eight collinear starts. On the structure to which parallel spins first relaxed, rougher runs with fewer k-points give the states these energies in meV per U, by the share of U–U pairs that are opposed: parallel, 0; all at 3.92 Å and half at 4.11 Å, +0.3; half at 3.92 Å and 3/4 at 4.11 Å, +2.8; half at 3.92 Å and half at 4.11 Å, +6.0. With each relaxed and with the full k-points, the best other state lies 9.6 meV per U higher. The list leaves out further states, from +12.9 up.", "Parallel spins gain 28 meV per U by a distortion that changes the crystal's symmetry, to which an opposed order led. Much of that gain may come from another filling of the f orbitals, and not from the atoms' moves.", "That distortion strains the crystal by up to 1.0%, which is averaged out in the structure above.", "Another order, which lay 2.8 meV per U above parallel spins in the rougher runs, has no final run on this state's structure. So their lead may be smaller, and none is counted.", "Band gap (r²SCAN+rVV10): none, so it is a metal. The density of states at the Fermi level, averaged over about 0.1 eV, is 0.71 per eV per atom. Its spin polarisation is 16%, in favour of the majority spin. DFT can miss strong correlation in the 5f bands of uranium, so the real states at the Fermi level may be quite different.", "In r²SCAN+rVV10 it is a metal with spin–orbit coupling and without it. The coupling hardly changes the density of states at the Fermi level.", "Spin moments in μB with the coupling (and without it, on the same k-mesh), started from the ground state's own along c: U 1.85 (2.11), net 2.12 (2.40) per formula unit. Orbital moments aren't counted.", "In r²SCAN+rVV10 the coupling lowers the formation energy by 0.021 eV per atom, to −0.419."], "on_the_method": {"caveats": ["Another order, which lay 2.8 meV per U above parallel spins in the rougher runs, has no final run on this state's structure. So their lead may be smaller, and none is counted."]}}, "run_times": {"this_calculation": ["r²SCAN+rVV10 single point, 9 runs (6 atoms): from 7 s (400 k-points, light settings) to 66 s (800 k-points, spin-polarised) on 4 vCPUs (AMD EPYC), summing to 4.1 min.", "r²SCAN+rVV10 single point, 11 runs (spin-polarised): from 12 s (12 atoms, 196 k-points, light settings) to 4.9 min (24 atoms, 128 k-points, light settings) on 16 vCPUs, summing to 16 min.", "r²SCAN+rVV10 relaxation, 8 runs (spin-polarised): from 24 s (6 atoms, 400 k-points, 6 steps) to 4.8 min (12 atoms, 400 k-points, 7 steps) on 16 vCPUs, summing to 17 min.", "r²SCAN+rVV10 single point with band energies (6 atoms, 810 k-points, bands at 524 k-points, spin-polarised): 53 s on 16 vCPUs (AMD EPYC).", "r²SCAN+rVV10 single point with density of states (6 atoms, 192 k-points, 1,536-point k-mesh for the density of states, spin-polarised): 21 s on 16 vCPUs (AMD EPYC).", "r²SCAN+rVV10+SOC single point with density of states (6 atoms, 192 k-points, 1,536-point k-mesh for the density of states): 94 s on 16 vCPUs (AMD EPYC).", "Together these used 9.9 vCPU-hours."]}}